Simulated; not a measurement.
{"formula": "CaLaGa4", "space_group": "Immm", "property": "Bader charges", "method": {"name": "r²SCAN, with Bader's analysis of the density", "program": "our DFT code", "known_error": "In our tests on over 100 crystals, our DFT code's and VASP's mean charges of an element differed by 0.01 e in the median, and by about 0.3 e at most, in perchlorates, where our DFT code's match a calculation with all the electrons."}, "notes": ["A Bader charge is not an oxidation state: in a salt it's usually smaller, and in an alloy it also counts how the atoms share the space.", "Our own script averages the atoms' charges, and gives any maximum of the density on a bond between two like atoms of a non-metal or metalloid to those atoms.", "Electrons between the atoms, as in an electride, count as an atom's unless the density has a maximum there."], "values": {"mean_charges_e": {"Ca": 1.41, "La": 1.49, "Ga": -0.72}, "mean_basin_volumes_Å3": {"Ca": 15.5, "La": 24.0, "Ga": 25.4}}, "structure": {"cell": {"a": 4.284, "b": 7.334, "c": 8.991}, "sites": [["Ca", "2a", 0, 0, 0], ["La", "2c", 0.5, 0.5, 0], ["Ga", "8l", 0, 0.3314, 0.2417]], "relaxed_in": "r²SCAN", "starting_structure": "a calculated one from the Alexandria database"}, "ground_state": {"method": "r²SCAN", "program": "our DFT code", "energy_above_hull_meV_per_atom": 17, "magnetic_order": "none"}, "run_times": {"this_property": ["Our DFT code, r²SCAN single point with Bader charges (6 atoms, 720 k-points): 23 s on 4 vCPUs (AMD EPYC)."]}}